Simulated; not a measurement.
{"formula": "Be2MnF6", "space_group": "C2/c", "property": "Bader charges", "method": {"name": "r²SCAN+U (U = 1.7 eV on Mn), with Bader's analysis of the density", "program": "our DFT code", "known_error": "In our tests on over 100 crystals, our DFT code's and VASP's mean charges of an element differed by 0.01 e in the median, and by about 0.3 e at most, in perchlorates, where our DFT code's match a calculation with all the electrons."}, "notes": ["A Bader charge is not an oxidation state: in a salt it's usually smaller, and in an alloy it also counts how the atoms share the space.", "Our own script averages the atoms' charges, and gives any maximum of the density on a bond between two like atoms of a non-metal or metalloid to those atoms.", "The remaining notes are on the crystal's structure and ground state.", "In our tests on five chlorides and bromides, the gap in r²SCAN with a U was up to 1.5 eV too narrow. We have tested no fluoride, whose gap may be several eV too narrow.", "r²SCAN+U can choose the wrong magnetic order, or give one to a crystal that really has none."], "caution": "The crystal's structure or ground state is in some doubt; see the notes after the results.", "structure": {"cell": {"a": 9.709, "b": 9.009, "c": 5.148, "beta": 108.54}, "sites": [["Be", "8f", 0.2021, 0.0791, 0.2297], ["Mn", "4e", 0, 0.3782, 0.25], ["F", "8f", 0.1263, 0.4338, 0.6612], ["F", "8f", 0.1474, 0.0072, 0.4554], ["F", "8f", 0.1535, 0.2404, 0.1927]], "relaxed_in": "r²SCAN+U (U = 1.7 eV on Mn)", "starting_structure": "a calculated one from the Alexandria database"}, "values": {"mean_charges_e": {"Be": 1.79, "Mn": 1.67, "F": -0.88}, "mean_basin_volumes_Å3": {"Be": 1.3, "Mn": 10.4, "F": 15.1}}, "ground_state": {"method": "r²SCAN+U", "program": "our DFT code", "energy_above_hull_meV_per_atom": 18, "magnetic_order": "ferromagnetic", "kind_of_order_is_decided_in_this_method": false}, "notes_on_the_results": {"notes": ["The basins leave out 3% of the cell, where the density is under 0.001 electrons per bohr³.", "The remaining notes are on the crystal's structure and ground state.", "The magnetic order is undecided, since the lowest states are too close to rank with confidence.", "The gap depends on the order: in r²SCAN+U and on the same k-points, another state, with opposed spins and no net moment, has a gap that is 0.35 eV wider."]}, "run_times": {"this_property": ["Our DFT code, r²SCAN+U single point with Bader charges (18 atoms, 192 k-points, spin-polarised): 29 s on 16 vCPUs (Intel Xeon)."]}}